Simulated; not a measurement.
{"formula": "Fr2AgFeF6", "space_group": "Fm-3m", "property": "band gap", "method": {"name": "HSE06, without phonons or spin–orbit coupling, but for the values that name the coupling", "program": "dft", "known_error": "In our tests on 44 magnetic insulators of 3d metals, HSE06 missed the measured gap, mostly an edge of absorption, by 0.7 eV on average, and was usually too wide."}, "notes": ["Whether the gap is direct is judged in the zone of the magnetic cell, which is twice as large as the crystal's primitive cell and folds its bands.", "Excitations within a partly filled d shell can absorb light far below this gap.", "That is with the moments along c, and is only an estimate, since a magnet's band edges may be other states in the two methods.", "The remaining notes are on the crystal's structure and ground state.", "Nearly all the compounds of Fr from which the hull is built are copies of like elements' compounds, so a missing competing phase is likelier than usual.", "r²SCAN+U can choose the wrong magnetic order, or give one to a crystal that really has none."], "structure": {"cell": {"a": 8.948}, "sites": [["Fr", "8c", 0.25, 0.25, 0.25], ["Ag", "4a", 0, 0, 0], ["Fe", "4b", 0.5, 0.5, 0.5], ["F", "24e", 0.281, 0, 0]], "relaxed_in": "r²SCAN+U (U = 2.5 eV on Fe)", "starting_structure": "a guess, made by putting other elements into another crystal's structure, with its cell estimated from like compounds, by learned potentials and a fit to DFT's volumes"}, "values": {"band_gap_eV": 4.04, "gap_type": "direct", "least_direct_gap_eV": 4.04, "band_gap_with_spin_orbit_eV": 3.97, "sizes_of_the_largest_moments_within_atomic_spheres_μB": {"Fe": 4.12}}, "ground_state": {"method": "r²SCAN+U", "program": "dft", "energy_above_hull_meV_per_atom": 0, "band_gap_eV": 2.64, "band_gap_with_spin_orbit_eV": 2.57, "magnetic_order": "antiferromagnetic"}, "notes_on_the_results": {"notes": ["The gap with spin–orbit coupling is HSE06's, less the 0.07 eV that the coupling takes from the gap in r²SCAN+U on this structure."]}, "run_times": {"this_property": ["HSE06 single point with band energies (20 atoms, 18 k-points, bands at 3 k-points, spin-polarised): 24 s on 32 vCPUs (Intel Xeon)."]}}